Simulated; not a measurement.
{"formula": "Tl3InF6", "space_group": "Fm-3m", "property": "band gap under pressure", "method": {"name": "r²SCAN, from cells of slightly less and more volume with the shape and atoms relaxed, at 0 K", "program": "dft", "known_error": "In our tests of r²SCAN on nine mostly stiff crystals without moments, the gap's dE/d ln V was on average 1.0 eV from the measured one and its dE/dP 7 meV per GPa, though a soft crystal's error per GPa can be many times that."}, "notes": ["The slopes leave out spin–orbit coupling, which can change them.", "The remaining notes are on the crystal's structure and ground state.", "Without spin–orbit coupling, the gap in r²SCAN of a halide of Tl or Pb is typically about 10% too narrow.", "With spin–orbit coupling a gap in r²SCAN is usually too narrow, so it needn't be nearer the real one than the gap without."], "caution": "Some of these results are doubtful; see the notes after them.", "structure": {"cell": {"a": 9.303}, "sites": [["Tl", "4a", 0, 0, 0], ["Tl", "8c", 0.25, 0.25, 0.25], ["In", "4b", 0.5, 0.5, 0.5], ["F", "24e", 0.2776, 0, 0]], "relaxed_in": "r²SCAN", "starting_structure": "a calculated one from the Materials Cloud three-dimensional crystals database, as copied in the data set Massive Atomic Diversity"}, "values": {"gap_slope_with_pressure_meV_per_GPa": -118, "gap_slope_with_log_volume_eV": 4.85, "least_direct_gap_slope_with_log_volume_eV": 5.11, "hydrostatic_bulk_modulus_GPa": 41.1}, "ground_state": {"method": "r²SCAN", "program": "dft", "energy_above_hull_meV_per_atom": 54, "band_gap_eV": 2.99, "band_gap_with_spin_orbit_eV": 2.74, "magnetic_order": "none"}, "notes_on_the_results": {"notes": ["With 2% less and more volume (steps of 0.02 in ln V), and the shape and atoms relaxed, the pressure changes by +0.87 and −0.78 GPa, which is a bulk modulus of 41.1 GPa.", "The r²SCAN gap changes by −98 meV when squeezed and by +96 meV when stretched, so dE/d ln V is 4.85 eV and dE/dP is −118.1 meV per GPa.", "The least direct gap changes by −103 meV when squeezed and by +101 meV when stretched, so its dE/d ln V is 5.11 eV and its dE/dP is −124.4 meV per GPa.", "A small strain leads to a lower energy, so the structure may be unstable, and these results are for it with its symmetry kept.", "The remaining notes are on the crystal's structure and ground state.", "Another structure of this formula, one from Alexandria in space group P2_1/c, lies 54 meV per atom below the crystal."]}, "run_times": {"this_property": ["r²SCAN relaxation in a fixed cell, 3 runs (10 atoms, 6×6×6 k-mesh): from 9 s (1 step) to 13 s (3 steps) on 4 vCPUs (AMD EPYC), summing to 33 s.", "r²SCAN single point with band energies, 3 runs (10 atoms, 4×4×4 k-mesh, bands at 23 k-points): 7 s each on 4 vCPUs (AMD EPYC), summing to 21 s.", "Together these used 3.6 vCPU-minutes."]}}